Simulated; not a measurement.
{"property": "migration barrier of a dopant or an impurity", "host": "ZnS", "host_structure": "zinc-blende", "guest": "Na", "defect": "interstitial Na", "charge": 1, "unpaired_electrons": 0, "choice_of_charge": "Only this charge was tried. It needn't be the stable one at a given Fermi level.", "definition": "The highest point of the lowest path that was found on which the guest can travel without end in at least one direction, counted from the defect's lowest form (a form is a relaxed local minimum), at a fixed charge and spin. As for diffusion in equilibrium, the path needn't pass through that form, though a guest that starts there has to get out of it first. The guest may take a host atom's site while that atom stays beside it (within 3.3 Å for the lowest form, unless the path has a lower one, and about 4.7 Å on the way, or 0.3 Å more in the larger cell). It leaves out the energy to form the defect, and any trapping at others.", "method": "Plane-wave PAW DFT in our DFT code, on the host's r²SCAN lattice, with the supercell fixed and all atoms free. Forms were relaxed from many starts and joined by climbing-image elastic bands, in r²SCAN at 420 eV, in 64 sites with 2×2×2 k-points. The search then went on from its low forms and hops in 216 sites with one mean-value k-point. In all it took 45 relaxations and 13 bands in r²SCAN. r²SCAN's barrier is from single points on the deciding structures, at 520 eV with 2×2×2 k-points. HSE06's adds to each of those the change from r²SCAN to HSE06 in the 64-site cell, where both relaxed the forms and the bands. HSE06 had no search of its own. The barrier has no spin polarisation. Single points at 420 eV, with the searches' k-points, then tested the lowest form and the highest saddle against r²SCAN's triplet and, if that lay under 2.5 eV above, against a start with opposite spins. Warnings about magnetism can come from those. A charged cell has a uniform background, and no correction, which would nearly cancel in a barrier. There is no zero-point, thermal, spin–orbit or added dispersion term.", "known_errors": "Against measured barriers of interstitials, r²SCAN missed 13 in covalent semiconductors, mostly silicon, by 0.11 eV on average (at worst 0.75 too low); 5 of H, Li and He in TiO₂, SnO₂ and In₂O₃ by 0.42 eV on average (at worst 1.15 too low); and 10 loosely measured ones, most in nitrides, by 0.43 eV on average (at worst 1.15 too low). HSE06 did about as well. None was of a halogen or in HfO₂, ZrO₂ or Al₂O₃, and a measured barrier can include trapping or be along a harder direction. The search can miss a lower form or path. A second one, with other random starts and twice the effort, moved 3 of 97 barriers by over 0.1 eV. VASP, on the same structures, came within 0.02 eV of 18 r²SCAN barriers of closed-shell defects in hosts with a gap, on average, and 0.11 at worst.", "migration_barrier_eV": {"r2SCAN": 0.98, "HSE06": 0.98}, "r2SCAN_barrier_is_for_travel": "in all three dimensions", "directions": {"about": "These are r²SCAN's as relaxed, and those by extent count from form A. Directions and planes are in the conventional cell, and stand for their equivalents, which together may span more dimensions than one path does. All but the lowest had a lighter search, and so are upper bounds.", "r2SCAN_barriers_by_extent_of_travel_eV": {"in all three dimensions": 0.98}}, "path": {"about": "Structures and energies here are r²SCAN's as relaxed, before the final single points, and energies count from form A. A letter stands for all of a form's copies by symmetry, and a hop may be taken either way. Up to five of the lowest forms are listed, with those on the path. Other atoms than those named may lie well off their sites.", "forms": {"A": {"r2SCAN_energy_eV": 0.0, "is": "Na between the sites. Nearest to the guest are 4 Zn at 2.59 Å and 6 S at 2.69 to 2.70 Å."}, "B": {"r2SCAN_energy_eV": 0.28, "is": "Na between the sites. Nearest to the guest are 4 S at 2.44 Å and 6 Zn at 2.84 Å."}, "C": {"r2SCAN_energy_eV": 1.32, "is": "Na 0.7 Å from a site of Zn, with a displaced Zn atom 2.5 Å from it. Nearest to the guest are 1 S at 2.39 Å, 1 Zn at 2.52 Å and 3 S at 2.74 to 2.75 Å."}}, "hops": [{"hop": 1, "between": ["B", "A"], "largest_moves": "Na by 2.3 Å", "r2SCAN_energies_along_it_eV": [0.28, 0.53, 0.98, 0.62, 0.22, 0.0], "is_the_highest": true}], "a_sequence_of_hops_that_repeats": [1, 1], "at_the_highest_saddle": "Nearest to the guest are 3 S at 2.40 to 2.48 Å and 3 Zn at 2.64 to 2.67 Å."}, "r2SCAN_as_relaxed_by_sites_in_the_supercell_eV": {"64": 1.01, "216": 0.98, "64, for the larger cell's form and saddle": 1.01}, "structures": {"about": "The cells are the host's r²SCAN ones. The atoms are those within 4.5 Å of the guest, in Å from it, as r²SCAN relaxed them. The saddle needn't lie beside the lowest form.", "space_group": "F-43m (216)", "conventional_cell_ang": [[5.389, 0.0, 0.0], [0.0, 5.389, 0.0], [0.0, 0.0, 5.389]], "supercell_ang": [[0.0, -16.167, 0.0], [-16.167, 0.0, 0.0], [0.0, 0.0, -16.167]], "lowest_form": ["Na 0.00 0.00 0.00", "Zn 1.49 1.49 1.49", "Zn -1.50 -1.49 1.49", "Zn 1.49 -1.49 -1.49", "Zn -1.49 1.49 -1.49", "S 2.69 0.00 0.00", "S 0.00 0.00 2.69", "S 0.00 2.69 0.00", "S 0.00 -2.70 0.00", "S -2.70 0.00 0.00", "S 0.00 0.00 -2.70", "Zn 1.36 -1.36 4.05", "Zn 4.05 -1.36 1.36", "Zn 4.05 1.36 -1.36", "Zn 1.36 -4.06 1.36", "Zn -1.36 1.36 4.05", "Zn 1.36 4.05 -1.36", "Zn 1.36 1.36 -4.06", "Zn -4.06 1.36 1.36", "Zn -1.36 -4.06 -1.36", "Zn -1.36 4.06 1.36", "Zn -4.06 -1.36 -1.36", "Zn -1.36 -1.36 -4.06"], "highest_saddle": ["Na 0.00 0.00 0.00", "S -2.10 0.56 1.00", "S 1.00 0.66 -2.12", "S 0.88 -2.16 0.85", "Zn -0.75 -0.77 2.41", "Zn -0.18 2.42 -1.09", "Zn 2.44 -0.93 -0.56", "S -1.82 -2.02 -1.86", "Zn -3.28 -0.75 -0.49", "Zn -0.51 -0.73 -3.33", "S 0.85 3.30 0.74", "Zn -0.49 -3.46 -0.55", "Zn 2.18 1.92 2.13", "S 0.80 0.58 3.47", "S 3.54 0.59 0.77", "S -1.93 3.39 -2.03"]}, "warnings_in_any_run_including_those_set_aside": {"cutoff_below_recommended": "The cutoff of 420 eV is below the recommended 500 eV.", "neb_end_point": "The last end point is at least 0.272 eV higher than another geometry on the same side of the energy maximum, so the barrier from this end point is underestimated.", "barrier_in_doubt": "The path is highest at an end point, so it has no barrier, to the accuracy of force_tolerance.", "lost_moment": "An atom or the cell lost its initial magnetic moment."}, "run_times": ["a first look at one charge, with several r²SCAN relaxations side by side, in our DFT code (65 atoms): 296 s on 16 vCPUs (AMD EPYC).", "a stretch of the search, which is many r²SCAN relaxations and elastic bands, in our DFT code, 2 runs (65 to 217 atoms): 1,898 to 2,482 s each on 16 vCPUs (AMD EPYC).", "r²SCAN single point, in our DFT code, 2 runs (65 atoms): 42 to 46 s each on 16 vCPUs (AMD EPYC).", "r²SCAN single point, at the higher cutoff and on the finer mesh, in our DFT code, 2 runs (217 atoms): 336 to 363 s each on 16 vCPUs (AMD EPYC).", "relaxations in r²SCAN and then in HSE06, in our DFT code (65 atoms): 144 s on 16 vCPUs (AMD EPYC).", "elastic bands in r²SCAN and then in HSE06, with their ends' relaxations, in our DFT code (65 atoms): 745 s on 16 vCPUs (AMD EPYC).", "HSE06 single point, in our DFT code (65 atoms): 137 s on 16 vCPUs (AMD EPYC).", "r²SCAN single points that test a closed shell against spin-polarised states, in our DFT code, 3 runs (65 to 217 atoms): 87 to 327 s each on 16 vCPUs (AMD EPYC)."]}